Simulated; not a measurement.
{"formula": "Ca4BiPO", "space_group": "I4mm", "property": "electric field gradients and quadrupole couplings", "method": {"name": "r²SCAN", "program": "dft", "known_error": "In our tests on 74 crystals, 83 quadrupole couplings of various elements lay typically 10% from the measured ones, and within 25% four times in five, though small ones can be far off."}, "notes": ["The gradients are for atoms at rest. Vzz is the tensor's principal value of largest size. A coupling is the size of eQVzz/h, for the isotope's tabulated quadrupole moment Q (Stone, IAEA, INDC(NDS)-0833, 2021, and for Bi arXiv:2503.19488). A site's number counts its element's sites in the structure's order. The gradients are calculated with harder PAW data than usual, which can change the gradients at elements other than Bi by about a tenth.", "Spin–orbit coupling is left out, which can move the gradients at and beside Bi. In our tests it moved some heavy elements' by next to nothing, and Bi's in Bi₂Se₃ by over half.", "The remaining notes are on the crystal's structure and ground state.", "Without spin–orbit coupling, the gap in r²SCAN of a compound of Pb, Bi or Po can be far wider than the real one, as it is in PbTe and Bi₂Te₃.", "With spin–orbit coupling a gap in r²SCAN is usually too narrow, so it needn't be nearer the real one than the gap without."], "values": {"sites": {"Ca1": {"Vzz_1e21_V_per_m2": -4.5, "asymmetry": 0.0, "isotope": "43Ca", "quadrupole_coupling_size_MHz": 4.44, "highest_NQR_line_MHz": 0.951}, "Ca2": {"Vzz_1e21_V_per_m2": 0.0}, "Ca3": {"Vzz_1e21_V_per_m2": -5.57, "asymmetry": 0.13, "isotope": "43Ca", "quadrupole_coupling_size_MHz": 5.5, "highest_NQR_line_MHz": 1.18}, "Bi": {"Vzz_1e21_V_per_m2": -1.32, "asymmetry": 0.0, "Vzz_axis": "along c (towards a neighbouring Ca)", "isotope": "209Bi", "quadrupole_coupling_size_MHz": 13.5, "highest_NQR_line_MHz": 2.24}, "P": {"Vzz_1e21_V_per_m2": -1.41, "asymmetry": 0.0}, "O": {"Vzz_1e21_V_per_m2": 1.53, "asymmetry": 0.0, "isotope": "17O", "quadrupole_coupling_size_MHz": 0.949, "highest_NQR_line_MHz": 0.285}}}, "structure": {"cell": {"a": 4.585, "c": 16.238}, "sites": [["Ca", "2a", 0, 0, 0], ["Ca", "2a", 0, 0, 0.3528], ["Ca", "4b", 0, 0.5, 0.1549], ["Bi", "2a", 0, 0, 0.8031], ["P", "2a", 0, 0, 0.5308], ["O", "2a", 0, 0, 0.1409]], "relaxed_in": "r²SCAN", "starting_structure": "a calculated one from the Open Quantum Materials Database"}, "ground_state": {"method": "r²SCAN", "program": "dft", "energy_above_hull_meV_per_atom": 7, "magnetic_order": "none"}, "notes_on_the_results": {"notes": ["By Löwdin's projections, Bi's p orbital along the axis of Vzz holds 1.43 electrons, and the two across it 1.43 each on average. These counts move charge from anions to cations, so they compare only between sites with like neighbours, and to about 0.03 electron. In our tests an imbalance of under 0.2 electron followed the gradient poorly.", "At Ca2, Vzz is under 0.005 in size, and is counted as zero."]}, "run_times": {"this_property": ["r²SCAN single point with electric field gradients (7 atoms, 243 k-points, 800 eV cutoff): 25 s on 4 vCPUs (AMD EPYC).", "r²SCAN single point (7 atoms, 243 k-points): 13 s on 4 vCPUs (AMD EPYC).", "Together these used 2.5 vCPU-minutes."]}}